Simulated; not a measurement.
{"formula": "CsK2NpO4", "space_group": "C2/m", "property": "Bader charges", "method": {"name": "r²SCAN+U (U = 1 eV on Np), with Bader's analysis of the density", "program": "our DFT code", "known_error": "In our tests on over 100 crystals, our DFT code's and VASP's mean charges of an element differed by 0.01 e in the median, and by about 0.3 e at most, in perchlorates, where our DFT code's match a calculation with all the electrons."}, "notes": ["Sites are numbered by element in the order of the structure's list, and are given only where an element's atoms differ by 0.05 e or more.", "A Bader charge is not an oxidation state: in a salt it's usually smaller, and in an alloy it also counts how the atoms share the space.", "Our own script averages the atoms' charges, and gives any maximum of the density on a bond between two like atoms of a non-metal or metalloid to those atoms.", "The values leave out spin–orbit coupling.", "The remaining notes are on the crystal's structure and ground state.", "The ground state's moments on neptunium are the spins alone, without the orbital moments that spin–orbit coupling brings. The real moments on neptunium, and their order, may be quite different, or they may vanish.", "With spin–orbit coupling a gap in r²SCAN+U is usually too narrow, so it needn't be nearer the real one than the gap without.", "r²SCAN+U can choose the wrong magnetic order, or give one to a crystal that really has none."], "caution": "The crystal's structure or ground state is in some doubt; see the notes after the results.", "values": {"mean_charges_e": {"Cs": 0.82, "K": 0.82, "Np": 2.59, "O": -1.26}, "charges_of_unlike_sites_e": {"O1": -1.33, "O2": -1.19}, "mean_basin_volumes_Å3": {"Cs": 34.0, "K": 20.3, "Np": 16.0, "O": 16.6}}, "structure": {"cell": {"a": 12.423, "b": 3.603, "c": 7.301, "beta": 98.89}, "sites": [["Cs", "2a", 0, 0, 0], ["K", "4i", 0.2497, 0, 0.7055], ["Np", "2d", 0, 0.5, 0.5], ["O", "4i", 0.0961, 0, 0.4076], ["O", "4i", 0.4007, 0, 0.2604]], "relaxed_in": "r²SCAN+U (U = 1 eV on Np)", "starting_structure": "a calculated one from the Alexandria database"}, "ground_state": {"method": "r²SCAN+U", "program": "our DFT code", "energy_above_hull_meV_per_atom": 31, "magnetic_order": "ferromagnetic", "kind_of_order_is_decided_in_this_method": false}, "notes_on_the_results": {"notes": ["The basins leave out 3% of the cell, where the density is under 0.001 electrons per bohr³.", "The remaining notes are on the crystal's structure and ground state.", "The magnetic order is undecided, since the lowest states are too close to rank with confidence.", "The gap depends on the order: in r²SCAN+U and on the same k-points, another state, with opposed spins and no net moment, has a gap that is 0.13 eV wider."]}, "run_times": {"this_property": ["Our DFT code, r²SCAN+U single point with Bader charges (8 atoms, 240 k-points, spin-polarised): 30 s on 16 vCPUs (Intel Xeon)."]}}